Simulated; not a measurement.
{"formula": "Mg13Ir", "space_group": "C2/m", "property": "plasma frequency and Fermi velocity", "method": {"name": "r²SCAN", "program": "The DFT code and BoltzTraP2 26.3.1", "known_error": "In our tests on 28 metals, its plasma frequencies missed the measured ones by 13% in the median and were mostly too high, most of all in the magnets Fe and FeSn, at 1.7 and 2.6 times the measured."}, "notes": ["BoltzTraP2 interpolated the bands from 1549 irreducible k-points. The sums over the Fermi surface are at 300 K, without spin–orbit coupling. The plasma frequency is Drude's, unscreened. All electrons are taken to have one mean free path λ, which isn't calculated. Correlations that make electrons heavier are left out."], "values": {"plasma_frequency_eV": 4.34, "rms_fermi_velocity_1e5_m_per_s": 6.94, "resistivity_times_mean_free_path_1e-16_ohm_m2": 20.0, "lowest_plasma_frequency_eV": 4.2, "highest_plasma_frequency_eV": 4.55, "resistivity_times_mean_free_path_along_best_axis_1e-16_ohm_m2": 18.7, "resistivity_times_mean_free_path_along_worst_axis_1e-16_ohm_m2": 21.4}, "structure": {"cell": {"a": 12.269, "b": 8.689, "c": 5.637, "beta": 101.72}, "sites": [["Mg", "2a", 0, 0, 0], ["Mg", "4i", 0.2169, 0, 0.3746], ["Mg", "4i", 0.3866, 0, 0.0789], ["Mg", "8j", 0.0755, 0.2855, 0.3153], ["Mg", "8j", 0.1714, 0.1715, 0.8034], ["Ir", "2c", 0, 0, 0.5]], "relaxed_in": "r²SCAN", "starting_structure": "a calculated one, made by putting other elements into a structure from the Materials Project or the Crystallography Open Database and relaxing it with the learned potential PET-OMat"}, "ground_state": {"method": "r²SCAN", "program": "dft", "energy_above_hull_meV_per_atom": 6, "magnetic_order": "none"}, "notes_on_the_results": {"notes": ["The plasma frequency is 4.55 eV along b, 4.25 at 15° from a and 4.20 at 15° from the normal to the ab plane, with a root mean square of 4.34. On their own k-mesh, these sums have 0.31 states per eV and atom at the Fermi level.", "The resistivity times λ is 18.7 × 10⁻¹⁶ Ω m² along b, 19.9 at 3° from the normal to the ab plane and 21.4 at 3° from a, with a harmonic mean of 20.0."]}, "run_times": {"this_property": ["r²SCAN single point with band energies, 7 runs (14 atoms, 180 k-points): from 12 s (bands at 76 k-points) to 39 s (bands at 1,549 k-points) on 16 vCPUs (AMD EPYC), summing to 2.2 min.", "BoltzTraP2, band interpolation and Boltzmann transport, 4 runs (14 atoms): from 5 s (5 bands, 76 irreducible k-points) to 13 s (6 bands, 1,549 irreducible k-points) on 4 vCPUs (Intel Xeon), summing to 32 s.", "Together these used 38 vCPU-minutes."]}}